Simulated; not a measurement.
{"material": "amorphous SiO₂/largely crystalline HfO₂ with an oxide layer of 75% Pa and 25% Ga", "family": "dipole layers between amorphous silica and largely crystalline hafnia", "design": {"dopant": "Pa", "codopant": "Ga", "share": 25}, "added_cations_1e14_per_cm2": {"Ga": 1.81, "Pa": 5.44}, "method": "Learned potentials made this structure. NEP89 quenched the two films, and PET-MAD relaxed them, and then, with every mass set to 25 u, melted the middle of the stack at 5000 K, held it at 3200 K for 4.5 ps, cooled it to 1400 K in 9 ps and then to 100 K, and relaxed it. r²SCAN at 500 eV (PAW, Γ point, dipole correction) then relaxed it for up to 12 steps, towards 0.12 eV/Å. Atoms tagged 0 stayed where the potentials put them, and those tagged 2 moved as one body. The undoped stacks' and crystalline oxides' values were calculated beforehand in the DFT code, with the same PAW files. A threshold shift is the vacuum step of a blank, which is the same stack with a layer of HfO₂, less this stack's.", "check_against_measurements": "This method missed its check: for six elements, differences between mean shifts were 0.32 V off, where 0.25 was allowed and predicting no change gives 0.44. That supports a large change's direction, and not its size. The other quantities are unchecked. No measured shift was compared for Ga. No measured shift was compared for Pa.", "limits": "There is no silicon channel, gate metal or fixed charge, and the layer was put at the interface by hand. The potentials have no explicit long-range electrostatics. PET-MAD's energies favour large dipoles more than r²SCAN's do, so it probably exaggerates differences between layers. The slab's free faces can set its gap. The melt's height is fixed by an assumed volume for each oxide, which the added thickness mostly repeats.", "note": "This is one small glass. Its step scatters from glass to glass by 0.6 to 1.2 V, depending on the layer, so only the mean of many is a prediction. A state's shares are as the DFT code divides it among the atoms, and another division would give other shares.", "zero_of_the_shifts": "The blank only adds HfO₂ to HfO₂, which should shift nothing, yet its vacuum step lies 0.26 ± 0.05 V from that of the stack with no layer, for an unknown cause. So the zero of these shifts is unsure by about that much, and those from the blank were mostly more negative than the measured ones. This layer's mean shift is negative from the blank and positive from the stack with no layer, so the calculation doesn't show which way it moves a threshold.", "threshold_shift_of_all_cells_V": {"mean": -0.136, "standard_error": 0.065, "cells": 128, "mean_from_the_stack_with_no_layer": 0.129}, "r2SCAN": {"vacuum_step_hafnia_less_silica_eV": -1.082, "slab_gap_eV": 2.838, "highest_filled_state_shares": {"O": 0.95, "Si": 0.0, "Hf": 0.05, "Pa": 0.0, "Ga": 0.0}, "lowest_empty_state_shares": {"O": 0.11, "Si": 0.0, "Hf": 0.01, "Pa": 0.88, "Ga": 0.0}, "threshold_shift_V": -0.759, "largest_force_left_eV_per_angstrom": 0.566, "dopants": {"Ga": {"effective_coordination_number": 4.41, "oxygen_bond_angstrom": 1.898, "share_of_its_oxygens_on_Si": 0.33, "share_of_its_oxygens_on_Hf": 0.67}, "Pa": {"effective_coordination_number": 5.35, "oxygen_bond_angstrom": 2.186, "share_of_its_oxygens_on_Si": 0.29, "share_of_its_oxygens_on_Hf": 0.61}}, "Si_O_Si_bridges": 42, "oxygens_on_one_Si": 12, "O_O_bonds": 0}, "structure_from_the_learned_potentials": {"cell_angstrom": [10.5, 10.5, 30.0], "elements": "O Si O Si O O Si Si O Si O Si O O O O Si O O O O Si Si O O O Si O O O O O Si O O O O Si O O O O Si O O Si Si Si O O O Si O O Si O O O O O O Si Si O O O O O Si Si Si Si O Hf O O Hf O O O Hf Hf O O O Hf O Hf O Hf O O Hf O O O O Hf O O O O O Hf Hf O O Hf Hf O O Hf Hf O Hf O O Hf O O O O O O O O Hf O Hf O Hf O O O O O O Hf O O O Hf Hf Hf O O O O Pa O O O O O O Pa Pa O O Pa O Ga O Pa O O Ga O O Pa", "tags": "00111000011111000101011110011001010101110110101111110011011000000000001111222222211212111121222212111111212122222222212111122221112212121111211111111111111111111111111111", "positions_angstrom": [[10.264, 2.8, 5.494], [2.263, 7.018, 7.038], [9.696, 6.751, 15.54], [7.091, 2.009, 13.557], [3.805, 6.458, 10.822], [3.798, 2.827, 8.283], [10.419, 5.594, 7.534], [8.931, 3.667, 6.003], [3.517, 6.931, 6.035], [5.347, 10.357, 12.547], [4.22, 1.17, 10.061], [3.692, 2.706, 9.883], [6.783, 8.649, 16.113], [6.053, 10.166, 11.074], [2.628, 7.058, 8.619], [5.298, 7.05, 7.859], [6.586, 6.3, 8.451], [8.882, 5.768, 13.096], [7.691, 7.498, 8.516], [9.058, 6.636, 10.652], [1.378, 5.684, 6.855], [0.728, 2.188, 16.596], [2.37, 3.912, 14.557], [9.158, 2.14, 9.817], [0.861, 0.012, 11.282], [4.754, 1.205, 6.342], [3.985, 2.627, 6.679], [1.835, 1.274, 17.398], [7.339, 5.41, 17.259], [5.816, 10.239, 8.312], [1.142, 0.468, 6.124], [0.579, 10.435, 21.243], [9.658, 3.0, 8.564], [2.315, 3.606, 12.96], [2.437, 2.69, 6.13], [0.057, 2.575, 12.025], [10.167, 6.987, 8.31], [9.473, 5.448, 11.638], [4.603, 3.853, 10.586], [6.895, 3.539, 14.118], [7.506, 3.908, 5.216], [4.127, 8.938, 9.848], [5.052, 10.274, 9.799], [3.308, 9.922, 7.434], [8.586, 4.157, 11.191], [5.055, 7.336, 6.272], [0.694, 9.486, 10.063], [9.094, 7.569, 9.358], [6.235, 5.777, 9.918], [5.684, 1.302, 13.19], [9.642, 8.984, 9.891], [5.047, 5.384, 10.956], [1.452, 8.335, 6.53], [1.031, 9.946, 8.531], [3.129, 7.685, 10.007], [2.178, 3.012, 10.447], [5.306, 8.948, 6.048], [1.741, 8.289, 10.664], [5.636, 5.508, 12.429], [5.923, 6.235, 5.406], [10.247, 4.506, 8.716], [1.723, 9.815, 7.109], [6.281, 4.722, 5.978], [6.855, 5.044, 7.467], [4.933, 3.802, 6.05], [8.547, 2.899, 7.385], [9.44, 5.187, 6.313], [0.447, 2.175, 7.979], [0.943, 2.064, 6.409], [4.836, 10.209, 7.007], [1.312, 3.578, 11.715], [9.078, 2.622, 11.352], [5.74, 5.346, 19.143], [9.305, 6.515, 20.714], [0.607, 6.34, 24.72], [0.602, 8.782, 24.782], [9.356, 2.394, 24.359], [2.352, 6.389, 22.761], [4.102, 6.339, 24.719], [2.354, 1.142, 22.777], [2.352, 7.635, 24.35], [0.385, 3.95, 19.375], [7.571, 5.256, 21.046], [9.353, 9.114, 22.968], [2.466, 7.547, 18.771], [5.855, 2.394, 24.359], [4.479, 6.271, 16.392], [5.766, 1.042, 20.405], [5.884, 8.232, 19.104], [4.27, 3.919, 19.543], [5.85, 6.393, 22.761], [2.205, 10.054, 19.264], [0.606, 4.976, 23.243], [2.353, 3.86, 22.962], [7.604, 8.782, 24.784], [0.604, 3.538, 24.778], [7.614, 0.27, 21.112], [9.353, 7.638, 24.352], [9.01, 2.883, 19.778], [0.44, 7.641, 20.303], [1.141, 8.471, 16.523], [4.025, 9.176, 17.007], [3.834, 2.331, 20.63], [7.576, 4.178, 19.006], [4.104, 10.228, 23.26], [8.814, 8.169, 17.965], [9.356, 6.39, 22.765], [8.017, 7.06, 16.374], [7.605, 10.23, 23.262], [5.855, 3.864, 22.964], [7.605, 1.096, 24.736], [2.354, 2.391, 24.36], [0.604, 10.228, 23.26], [9.357, 3.86, 22.96], [7.607, 4.976, 23.241], [0.607, 1.094, 24.736], [4.102, 8.78, 24.78], [9.489, 1.093, 20.615], [4.105, 1.094, 24.735], [7.089, 0.242, 18.667], [0.554, 5.209, 21.13], [6.186, 2.905, 19.885], [5.727, 1.017, 16.078], [5.855, 9.118, 22.972], [7.607, 3.539, 24.774], [5.854, 1.146, 22.777], [5.853, 7.636, 24.35], [3.028, 0.178, 14.862], [3.99, 8.976, 19.106], [2.349, 4.761, 19.305], [4.103, 4.976, 23.243], [2.353, 9.114, 22.969], [7.749, 7.818, 20.629], [9.355, 1.14, 22.779], [4.132, 5.226, 21.143], [7.602, 6.341, 24.714], [9.364, 5.364, 19.07], [2.364, 0.948, 20.711], [9.688, 10.435, 18.985], [4.174, 10.293, 21.109], [4.103, 3.537, 24.776], [5.89, 6.733, 20.62], [2.356, 6.442, 20.526], [1.028, 7.2, 14.996], [3.735, 10.297, 12.269], [9.959, 1.221, 16.366], [3.943, 3.745, 14.979], [7.977, 1.866, 12.202], [0.597, 8.874, 18.458], [0.365, 3.475, 17.479], [0.567, 5.047, 11.553], [7.904, 1.162, 14.66], [4.571, 0.542, 18.745], [6.631, 6.216, 14.898], [5.67, 9.167, 13.581], [7.826, 0.906, 16.728], [5.556, 4.514, 16.161], [1.78, 5.363, 14.882], [4.416, 3.303, 17.582], [3.812, 0.971, 16.684], [0.457, 8.61, 13.646], [7.157, 5.27, 13.363], [1.533, 2.69, 15.261], [1.933, 9.873, 13.138], [4.032, 7.651, 20.738], [2.966, 7.986, 14.214], [7.604, 9.006, 19.131], [7.395, 2.889, 17.348], [0.894, 2.265, 20.309], [4.877, 8.105, 15.256]]}, "structure_after_r2SCAN": {"cell_angstrom": [10.5, 10.5, 30.0], "elements": "O Si O Si O O Si Si O Si O Si O O O O Si O O O O Si Si O O O Si O O O O O Si O O O O Si O O O O Si O O Si Si Si O O O Si O O Si O O O O O O Si Si O O O O O Si Si Si Si O Hf O O Hf O O O Hf Hf O O O Hf O Hf O Hf O O Hf O O O O Hf O O O O O Hf Hf O O Hf Hf O O Hf Hf O Hf O O Hf O O O O O O O O Hf O Hf O Hf O O O O O O Hf O O O Hf Hf Hf O O O O Pa O O O O O O Pa Pa O O Pa O Ga O Pa O O Ga O O Pa", "tags": "00111000011111000101011110011001010101110110101111110011011000000000001111222222211212111121222212111111212122222222212111122221112212121111211111111111111111111111111111", "positions_angstrom": [[10.264, 2.8, 5.494], [2.263, 7.018, 7.038], [9.979, 6.746, 16.329], [7.022, 1.875, 13.551], [3.85, 6.468, 10.842], [3.798, 2.827, 8.283], [10.419, 5.594, 7.534], [8.931, 3.667, 6.003], [3.517, 6.931, 6.035], [5.392, 10.157, 12.531], [4.251, 1.167, 10.094], [3.712, 2.704, 9.887], [7.128, 8.386, 16.306], [6.085, 10.065, 11.048], [2.628, 7.058, 8.619], [5.298, 7.05, 7.859], [6.586, 6.3, 8.451], [8.925, 5.754, 13.214], [7.691, 7.498, 8.516], [9.051, 6.59, 10.68], [1.378, 5.684, 6.855], [0.485, 1.802, 16.458], [2.227, 3.651, 14.572], [9.09, 2.197, 9.826], [0.878, -0.066, 11.319], [4.754, 1.205, 6.342], [3.985, 2.627, 6.679], [1.674, 1.061, 17.347], [7.236, 4.842, 17.177], [5.816, 10.239, 8.312], [1.142, 0.468, 6.124], [0.273, 9.682, 20.986], [9.658, 3.0, 8.564], [2.267, 3.513, 12.954], [2.437, 2.69, 6.13], [0.038, 2.534, 11.98], [10.167, 6.987, 8.31], [9.47, 5.44, 11.718], [4.615, 3.854, 10.604], [6.805, 3.409, 14.105], [7.506, 3.908, 5.216], [4.133, 8.932, 9.8], [5.065, 10.265, 9.795], [3.308, 9.922, 7.434], [8.525, 4.15, 11.346], [5.055, 7.336, 6.272], [0.7, 9.46, 10.055], [9.091, 7.533, 9.377], [6.251, 5.77, 9.919], [5.634, 1.155, 13.117], [9.657, 8.944, 9.914], [5.086, 5.376, 10.977], [1.452, 8.335, 6.53], [1.031, 9.946, 8.531], [3.17, 7.666, 9.989], [2.188, 3.005, 10.429], [5.306, 8.948, 6.048], [1.772, 8.262, 10.659], [5.696, 5.5, 12.45], [5.923, 6.235, 5.406], [10.247, 4.506, 8.716], [1.723, 9.815, 7.109], [6.281, 4.722, 5.978], [6.855, 5.044, 7.467], [4.933, 3.802, 6.05], [8.547, 2.899, 7.385], [9.44, 5.187, 6.313], [0.447, 2.175, 7.979], [0.943, 2.064, 6.409], [4.836, 10.209, 7.007], [1.295, 3.529, 11.69], [9.04, 2.61, 11.383], [5.375, 4.635, 18.8], [8.924, 5.962, 20.454], [0.282, 5.585, 24.483], [0.277, 8.026, 24.544], [9.032, 1.638, 24.121], [2.028, 5.634, 22.524], [3.778, 5.584, 24.481], [2.029, 0.386, 22.54], [2.028, 6.88, 24.113], [0.077, 3.266, 19.235], [7.22, 4.544, 20.771], [9.028, 8.359, 22.731], [2.159, 6.833, 18.517], [5.531, 1.638, 24.122], [4.514, 5.96, 16.194], [5.43, 0.39, 20.226], [5.594, 7.601, 19.014], [3.945, 3.193, 19.337], [5.526, 5.638, 22.523], [1.88, 9.352, 19.002], [0.281, 4.221, 23.006], [2.029, 3.104, 22.724], [7.28, 8.027, 24.546], [0.28, 2.783, 24.54], [7.322, -0.625, 20.86], [9.029, 6.882, 24.114], [8.694, 2.1, 19.494], [0.202, 6.951, 20.116], [1.327, 8.489, 16.447], [3.919, 8.565, 16.866], [3.519, 1.626, 20.467], [7.311, 3.478, 18.887], [3.779, 9.473, 23.022], [8.452, 7.272, 18.56], [9.032, 5.634, 22.527], [8.024, 6.61, 16.618], [7.28, 9.474, 23.024], [5.531, 3.109, 22.727], [7.281, 0.341, 24.499], [2.03, 1.636, 24.122], [0.279, 9.473, 23.023], [9.033, 3.104, 22.722], [7.283, 4.221, 23.003], [0.283, 0.339, 24.499], [3.777, 8.025, 24.542], [9.24, 0.346, 20.354], [3.781, 0.339, 24.498], [6.753, -0.327, 18.567], [0.241, 4.528, 20.912], [5.872, 2.247, 19.791], [5.455, 0.01, 15.934], [5.53, 8.363, 22.734], [7.283, 2.783, 24.537], [5.53, 0.39, 22.54], [5.529, 6.881, 24.113], [2.66, 0.014, 14.738], [3.663, 8.277, 18.945], [2.039, 4.04, 19.107], [3.779, 4.22, 23.005], [2.028, 8.359, 22.731], [7.277, 7.099, 20.799], [9.03, 0.385, 22.541], [3.84, 4.507, 20.909], [7.278, 5.586, 24.477], [9.065, 4.64, 18.959], [2.053, 0.244, 20.47], [9.402, 9.739, 18.664], [3.845, 9.554, 20.87], [3.779, 2.782, 24.538], [5.52, 5.981, 20.432], [2.004, 5.719, 20.315], [1.186, 7.024, 15.095], [3.792, 9.984, 12.274], [9.764, 0.759, 16.263], [3.816, 3.468, 14.976], [7.996, 1.787, 12.256], [0.308, 8.106, 18.217], [-0.037, 3.064, 17.296], [0.549, 5.003, 11.561], [7.667, 0.947, 14.694], [4.212, -0.075, 18.606], [6.755, 6.093, 14.987], [5.801, 8.947, 13.534], [7.58, 0.305, 16.66], [5.423, 4.119, 16.186], [1.676, 5.1, 14.987], [4.16, 2.634, 17.385], [3.568, 0.472, 16.616], [0.525, 8.104, 13.585], [7.187, 5.168, 13.418], [1.285, 2.432, 15.148], [1.952, 9.496, 13.03], [3.674, 6.927, 20.524], [3.062, 7.8, 14.263], [7.223, 8.46, 19.39], [6.902, 2.3, 17.163], [0.546, 1.55, 20.167], [5.062, 7.882, 15.252]]}, "run_times": ["melt and quench of 2 cells with the learned potential PET-MAD, 64 runs (170 atoms): 2,707 to 6,638 s each on 4 vCPUs (AMD EPYC, Intel Xeon).", "r²SCAN relaxation, 128 runs (170 atoms): 291 to 1,567 s each on 16 vCPUs (AMD EPYC, Intel Xeon).", "HSE06 single point, 4 runs (170 atoms): 476 to 1,054 s each on 16 vCPUs (AMD EPYC, Intel Xeon)."]}